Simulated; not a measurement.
{"formula": "Sc2Co2Ga3", "space_group": "C2/m", "property": "plasma frequency and Fermi velocity", "method": {"name": "r²SCAN", "program": "The DFT code and BoltzTraP2 26.3.1", "known_error": "In our tests on 28 metals, its plasma frequencies missed the measured ones by 13% in the median and were mostly too high, most of all in the magnets Fe and FeSn, at 1.7 and 2.6 times the measured."}, "notes": ["BoltzTraP2 interpolated the bands from 514 irreducible k-points. The sums over the Fermi surface are at 300 K, without spin–orbit coupling. The plasma frequency is Drude's, unscreened. All electrons are taken to have one mean free path λ, which isn't calculated. Correlations that make electrons heavier are left out.", "These are the figures of the magnetic order that is given, and can change much with that order.", "The remaining notes are on the crystal's structure and ground state.", "r²SCAN puts the magnetic metals Cr, Fe and Co too low in energy beside many of their compounds, so one that has been made can seem unstable, most of all where that element is among its competing phases."], "caution": "The crystal's structure or ground state is in some doubt; see the notes after the results.", "values": {"plasma_frequency_eV": 3.18, "rms_fermi_velocity_1e5_m_per_s": 3.57, "resistivity_times_mean_free_path_1e-16_ohm_m2": 18.9, "lowest_plasma_frequency_eV": 2.71, "highest_plasma_frequency_eV": 3.64, "resistivity_times_mean_free_path_along_best_axis_1e-16_ohm_m2": 15.1, "resistivity_times_mean_free_path_along_worst_axis_1e-16_ohm_m2": 23.1}, "structure": {"cell": {"a": 9.192, "b": 3.926, "c": 6.482, "beta": 113.11}, "sites": [["Sc", "4i", 0.3511, 0, 0.2191], ["Co", "4i", 0.3672, 0, 0.8033], ["Ga", "2a", 0, 0, 0], ["Ga", "4i", 0.1339, 0, 0.4499]], "relaxed_in": "r²SCAN", "starting_structure": "a calculated one from the Alexandria database"}, "ground_state": {"method": "r²SCAN", "program": "dft", "energy_above_hull_meV_per_atom": 54, "magnetic_order": "antiferromagnetic"}, "notes_on_the_results": {"notes": ["The plasma frequency is 3.64 eV along b, 3.13 at 3° from a and 2.71 at 3° from the normal to the ab plane, with a root mean square of 3.18. On their own k-mesh, these sums have 0.47 states per eV and atom at the Fermi level.", "The resistivity times λ is 15.1 × 10⁻¹⁶ Ω m² along b, 20.4 at 10° from a and 23.1 at 10° from the normal to the ab plane, with a harmonic mean of 18.9.", "The remaining notes are on the crystal's structure and ground state.", "DFT often gives a metal weak moments that the real one lacks, so this one's may not be real."]}, "run_times": {"this_property": ["r²SCAN single point with band energies, 3 runs (7 atoms, 864 k-points, spin-polarised): from 43 s (bands at 199 k-points) to 48 s (bands at 514 k-points) on 16 vCPUs (AMD EPYC), summing to 2.3 min.", "BoltzTraP2, band interpolation and Boltzmann transport, 2 runs (7 atoms, 10 bands): 5 s (199 irreducible k-points) and 5 s (514 irreducible k-points) on 4 vCPUs (Intel Xeon).", "Together these used 37 vCPU-minutes."]}}